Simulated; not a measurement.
{"formula": "Al8SbAs7", "space_group": "F-43m", "property": "point defect", "of": {"defect": "interstitial As"}, "method": {"name": "r²SCAN supercell at one k-point, searched from several starting structures in PBEsol, corrected for its size, and set against HSE06's band edges, with the energies of the states that are stable or nearly so from a larger supercell of 128 atoms", "program": "VASP 6.6.1, with our DFT code for the band edges and the permittivity, and pydefect 0.10.1 for the correction", "known_error": "This sort of defect wasn't checked systematically, but donors' levels deeper than 0.1 eV were 0.4 eV from measured ones on average, and anion vacancies' 0.6 eV, and localised holes were up to 0.8 eV too deep; formation energies were 0.5 eV off for Schottky and Frenkel pairs, nearly all in halides, and a like calculation of neutral oxygen vacancies was 0.8 eV off; those tests had no larger supercell."}, "notes": ["The remaining notes are on the crystal's structure and ground state.", "The gap in r²SCAN is typically 20 to 30% too narrow, by our tests.", "With spin–orbit coupling a gap in r²SCAN is usually too narrow, so it needn't be nearer the real one than the gap without."], "caution": "Some of these results are doubtful; see the notes after them.", "structure": {"cell": {"a": 11.485}, "sites": [["Al", "16e", 0.13, 0.13, 0.13], ["Al", "16e", 0.6246, 0.6246, 0.6246], ["Sb", "4a", 0, 0, 0], ["As", "4b", 0.5, 0.5, 0.5], ["As", "24g", 0.5004, 0.25, 0.25]], "relaxed_in": "r²SCAN", "starting_structure": "an ordered model of a disordered alloy, made by putting other elements into a structure from the Materials Project or the Crystallography Open Database and relaxing it with the learned potential PET-OMat"}, "values": {"host_band_gap_eV": 1.65, "stable_charges": [1, 0, -1], "transition_levels": [{"charges": "+1/0", "above_valence_band_eV": null, "below_conduction_band_eV": null}, {"charges": "0/-1", "above_valence_band_eV": 0.93, "below_conduction_band_eV": 0.73, "kind": "hole localised at the defect"}], "formation_energy_with_fermi_level_at_valence_band_top_eV": {"+1": 3.21, "0": 3.94, "-1": 4.87}, "formation_energy_with_fermi_level_in_mid_gap_eV": 3.94, "growth_for_these_energies": {"favours_the_defect": "most", "chemical_potentials_from_elements_at_0_K_eV": {"As": -0.71}, "in_equilibrium_with": ["the phases into which the crystal would decompose, in its place", "elemental Sb", "solid AlAs from the Materials Project"]}, "opposite_growth": {"chemical_potentials_from_elements_at_0_K_eV": {"As": -1.25}, "in_equilibrium_with": ["the phases into which the crystal would decompose, in its place", "elemental Al", "solid AlSb from the Materials Project"], "adds_to_formation_energy_eV": 0.54}, "unpaired_electrons": {"+1": 0, "0": 1, "-1": 0}}, "ground_state": {"method": "r²SCAN", "program": "our DFT code", "energy_above_hull_meV_per_atom": 20, "magnetic_order": "none"}, "notes_on_the_results": {"notes": ["Charges from +1 to −3 were calculated, in a supercell of 64 atoms whose images lie 11.5 Å apart. There, at one mean-value k-point, away from Γ, VASP relaxed 40 defect structures with PBEsol, and then, with r²SCAN, the best at each charge that the defect held. A relaxation stops, often at its first step in the second functional, once it is predicted to gain under 4 meV more in the first or 8 meV in the second, and that gain is counted. One that runs out of steps may have up to 50 meV left. The size correction (after Kumagai and Oba) uses a static permittivity of 10.5.", "Aligned by the mean electrostatic potential, HSE06's valence-band top lies 0.23 eV below r²SCAN's, and its conduction-band bottom 0.05 eV above r²SCAN's, whose gap is 1.37 eV with the supercell's settings. These values leave out spin–orbit coupling, which narrows the ground state's gap by 0.12 eV. Unless it is said below, a deep level stays put while those edges move, so its depth changes by that edge's shift.", "With r²SCAN, VASP also relaxed the states that are stable or nearly so in a larger supercell, of 128 atoms whose images lie 16.2 Å apart, and corrected them likewise. That changed their energies by +0.02 eV at +1, +0.13 eV at 0, +0.10 eV at 0 with the hole trapped and +0.16 eV at −1. The results include those changes, while the structures, the relaxation that follows a capture and any other state's energy are the first cell's. Counting from the valence-band top, the first cell alone gave (+1/0) at 0.64 eV; (0/−1) at 0.88 eV. A still larger cell might move the formation energy by up to as much again, either way.", "The level (+1/0) isn't settled, since if the localised hole comes out too deep, it comes out too near the valence band. The crossing (+1/−1) doesn't depend on that, and lies 0.83 eV above the valence-band top. At the level (0/−1) the hole is localised on and around one As (one with 3 Al neighbours). Its energy is taken from the orbital that it empties, in the distorted cell with that orbital filled, since r²SCAN would spread it out, and moves with the valence-band top from r²SCAN to HSE06.", "At a charge of −1, it has 3 Al at 2.32 to 2.52 Å and 1 As at 2.46 Å, and one As atom has moved 1.3 Å away from it. At a charge of +1, it has 1 Al at 2.31 Å and 2 As at 2.46 to 2.50 Å, and one Al atom has moved 1.0 Å away from it. At a charge of 0 the defect has the localised hole. 30% of its orbital is on one As, with 45% in all on three more As, up to 4.6 Å away. The first As's 3 bonds to Al, of 2.32 to 2.52 Å, lengthen by between 0.04 and 0.08 Å.", "These energies put the crystal 20 meV per atom above its competing phases of other formulas, which is within the functional's error, so it is taken as level with them, which narrows the chemical potentials' range or fixes them. From its element at 0 K, whatever else that would form, it costs 0.71 eV less.", "The following capture's numbers are only for information, and aren't settled, since the carrier is loosely trapped, and in GaN such a one's emission came out 0.8 eV too low. At a charge of 0 the defect can capture an electron from the conduction-band bottom, which frees 0.73 eV. The atoms then move, by 1.6 amu^½ Å in mass-weighted distance, and give 0.18 eV to phonons, so the emission peaks at 0.55 eV. Of that relaxation, 0.02 eV is the correction for the cell's size, mostly for the ions' polarisation beyond it. The motion and its forces are only those within the cell. By the forces that set off that motion, the phonons' mean energy is 37 meV, and so the Huang–Rhys factor is 4.8. That makes the band 0.19 eV wide at half its height in the cold, and 0.24 eV at 300 K. The two states' parabolas cross 0.43 eV up, which is the classical barrier to capture without light. Any error in HSE06's gap passes into these energies.", "These numbers aren't settled, and are only for information. Counted from the valence-band top, the runs put the level (+1/0) at 0.73 eV.", "With the Fermi level at the valence-band top, the formation energy is 7.56 eV at a charge of −2 and 9.44 eV at −3. By these runs those charges are never stable, and in a larger cell the defect may not keep them.", "In GaN, two holes that spread as far over their neighbours as this one still came out about 0.2 eV too deep in the larger supercell. The charge 0 is stable by only 0.10 eV, which is within this method's error, so it may not be stable at all. Only its likeliest places were calculated, so a lower one may have been missed. Only the nearest neighbours are listed, so longer bonds may be left out."]}, "run_times": {"this_property": ["Our DFT code, r²SCAN single point (16 atoms, 3×3×3 k-mesh): 7 s on 4 vCPUs (AMD EPYC).", "Our DFT code, HSE06 single point (16 atoms, 4×4×4 k-mesh): 30 s on 16 vCPUs (AMD EPYC).", "Our DFT code, r²SCAN single point with band energies (16 atoms, 4×4×4 k-mesh, bands at 4 k-points): 11 s on 4 vCPUs (AMD EPYC).", "Our DFT code, r²SCAN DFPT Γ-point phonons, permittivity and Born charges with their ground state (16 atoms, 4×4×4 k-mesh, 4×4×4 k-mesh for the density and further k-points of its own for the field's response): 36 s on 16 vCPUs (AMD EPYC).", "pydefect, finite-size charge corrections, 50 runs: 2 to 5 s each on 4 vCPUs, summing to 1.8 min.", "Its runs, timed or not, include those on the perfect crystal, and any on an element, but not those behind its hull of competing phases."]}}